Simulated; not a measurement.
{"formula": "CdZn2Se3", "space_group": "Cc", "property": "band gap under pressure", "method": {"name": "r²SCAN+rVV10, from cells of slightly less and more volume with the shape and atoms relaxed, at 0 K", "program": "dft", "known_error": "In our tests of r²SCAN on nine mostly stiff crystals without moments, the gap's dE/d ln V was on average 1.0 eV from the measured one and its dE/dP 7 meV per GPa, though a soft crystal's error per GPa can be many times that."}, "notes": ["The remaining notes are on the crystal's structure and ground state.", "The gap in r²SCAN+rVV10 is typically 20 to 30% too narrow, by our tests."], "values": {"gap_slope_with_pressure_meV_per_GPa": 54.7, "gap_slope_with_log_volume_eV": -3.43, "least_direct_gap_slope_with_log_volume_eV": -3.43, "hydrostatic_bulk_modulus_GPa": 62.7}, "structure": {"cell": {"a": 7.084, "b": 12.316, "c": 7.061, "beta": 109.12}, "sites": [["Cd", "4a", 0, 0.0866, 0], ["Zn", "4a", 0.0004, 0.4169, 0.0027], ["Zn", "4a", 0.0014, 0.2546, 0.5036], ["Se", "4a", 0.1069, 0.4185, 0.37], ["Se", "4a", 0.1348, 0.2615, 0.8719], ["Se", "4a", 0.1373, 0.0938, 0.3931]], "relaxed_in": "r²SCAN+rVV10", "starting_structure": "a calculated one from the Alexandria database"}, "ground_state": {"method": "r²SCAN+rVV10", "program": "dft", "energy_above_hull_meV_per_atom": 7, "band_gap_eV": 1.51, "magnetic_order": "none"}, "notes_on_the_results": {"notes": ["With 2% less and more volume (steps of 0.02 in ln V), and the shape and atoms relaxed, the pressure changes by +1.31 and −1.20 GPa, which is a bulk modulus of 62.7 GPa. Each 1% of volume changes a by 0.34%, b by 0.32% and c by 0.35%, and the angles too.", "The r²SCAN+rVV10 gap changes by +69 meV when squeezed and by −68 meV when stretched, so dE/d ln V is −3.43 eV and dE/dP is 54.7 meV per GPa.", "The gap stays direct, so the least direct gap has nearly the same slope."]}, "run_times": {"this_property": ["r²SCAN+rVV10 relaxation in a fixed cell, 7 runs (12 atoms, 135 k-points): from 21 s (1 step) to 35 s (4 steps) on 16 vCPUs (AMD EPYC), summing to 3.5 min.", "r²SCAN+rVV10 single point with band energies, 3 runs (12 atoms, 36 k-points, bands at 24 k-points): 12 to 22 s each on 4 vCPUs (AMD EPYC), summing to 46 s.", "Together these used 59 vCPU-minutes."]}}